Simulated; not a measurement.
{"formula": "K2CuVS4", "space_group": "Fddd", "property": "Bader charges", "method": {"name": "r²SCAN+rVV10, with Bader's analysis of the density", "program": "our DFT code", "known_error": "In our tests on over 100 crystals, our DFT code's and VASP's mean charges of an element differed by 0.01 e in the median, and by about 0.3 e at most, in perchlorates, where our DFT code's match a calculation with all the electrons."}, "notes": ["A Bader charge is not an oxidation state: in a salt it's usually smaller, and in an alloy it also counts how the atoms share the space.", "Our own script averages the atoms' charges, and gives any maximum of the density on a bond between two like atoms of a non-metal or metalloid to those atoms.", "The remaining notes are on the crystal's structure and ground state.", "r²SCAN+rVV10 puts Cu's and Ag's filled d levels too high, so such a compound's gap is typically 0.6 to 1.1 eV too narrow, and can close."], "structure": {"origin_choice": 2, "cell": {"a": 5.378, "b": 12.738, "c": 22.366}, "sites": [["K", "16g", 0.125, 0.125, 0.4454], ["Cu", "8a", 0.125, 0.125, 0.125], ["V", "8b", 0.125, 0.125, 0.625], ["S", "32h", 0.1068, 0.2762, 0.9306]], "relaxed_in": "r²SCAN+rVV10", "starting_structure": "a calculated one from the Materials Project"}, "values": {"mean_charges_e": {"K": 0.84, "Cu": 0.51, "V": 1.56, "S": -0.93}, "mean_basin_volumes_Å3": {"K": 21.1, "Cu": 13.4, "V": 9.5, "S": 31.6}}, "ground_state": {"method": "r²SCAN+rVV10", "program": "our DFT code", "energy_above_hull_meV_per_atom": 0, "magnetic_order": "none"}, "run_times": {"this_property": ["Our DFT code, r²SCAN+rVV10 single point with Bader charges (16 atoms, 160 k-points): 19 s on 16 vCPUs (AMD EPYC)."]}}